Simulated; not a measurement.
{"material": "amorphous Ba₃₆Al₃₅Hf₂₉ oxide", "nominal_atomic_percent": {"Al": 14.2, "Ba": 14.6, "Hf": 11.76, "O": 59.43}, "how_its_cells_were_made": "The learned potential PET-MAD-S 1.6 cooled 6 melts of about 99 atoms (starting temperature 4200 to 4500 K) at 93 to 99 K/ps, with its pressure corrected to DFT's, to 45% of their starting temperature, and then to 300 K in a few ps. VASP, in r²SCAN+rVV10 without spin, then relaxed each glass's atoms and volume at 0 K. Springs kept the hot anions from pairing. So fast a quench leaves more disorder than a real glass has, and the composition may really crystallise or unmix.", "cell": "Number 1 of 6. One cell's values scatter about the glass's.", "atoms_in_the_cell": {"Al": 14, "Ba": 15, "Hf": 12, "O": 60}, "structure": {"method": "A learned potential's quench, last relaxed in r²SCAN+rVV10 by our DFT code.", "cubic_cell_side_angstrom": 11.679, "positions_angstrom": {"Al": [[4.98, 4.26, 8.38], [10.24, 0.57, 10.37], [3.52, 3.89, 5.61], [7.4, 11.42, 11.23], [8.2, 6.34, 2.12], [9.95, 6.04, 4.45], [4.82, 6.33, 10.88], [0.91, 11.43, 11.67], [3.15, 1.35, 1.68], [9.04, 4.12, 2.62], [7.23, 8.31, 11.38], [10.25, 1.15, 7.19], [3.69, 7.36, 4.17], [7.25, 1.41, 2.5]], "Ba": [[10.29, 8.68, 1.09], [5.02, 4.9, 2.59], [11.64, 9.18, 5.2], [1.09, 4.79, 3.48], [0.97, 7.52, 9.65], [6.11, 2.77, 11.38], [7.77, 3.55, 5.8], [0.63, 1.37, 4.33], [6.07, 9.5, 2.64], [8.97, 9.55, 8.34], [7.17, 7.49, 5.39], [11.24, 4.23, 11.26], [5.55, 0.87, 7.89], [4.28, 10.16, 10.77], [7.96, 5.75, 9.5]], "Hf": [[3.36, 10.05, 5.95], [2.62, 10.28, 2.73], [2.17, 7.64, 1.18], [1.08, 3.47, 7.53], [2.69, 2.2, 10.02], [5.27, 7.84, 8.26], [1.38, 11.49, 8.73], [4.78, 1.36, 4.02], [8.84, 11.59, 4.93], [10.02, 1.25, 1.5], [2.96, 6.44, 6.86], [10.83, 6.23, 7.14]], "O": [[8.64, 2.45, 2.6], [4.46, 2.89, 9.36], [9.12, 5.86, 6.03], [10.7, 0.05, 5.87], [1.05, 9.15, 2.19], [11.41, 2.49, 1.96], [0.92, 1.13, 10.57], [5.35, 7.16, 3.67], [6.78, 9.92, 0.16], [1.85, 0.13, 1.43], [1.88, 10.82, 4.52], [3.42, 2.22, 0.22], [9.87, 0.03, 3.18], [1.77, 1.65, 7.95], [2.69, 6.71, 2.79], [2.61, 7.96, 5.59], [4.97, 6.77, 6.64], [1.52, 3.77, 9.53], [4.81, 9.65, 7.41], [8.79, 11.3, 10.2], [3.57, 4.38, 7.3], [10.96, 8.09, 7.57], [3.15, 7.59, 8.44], [10.95, 2.77, 7.07], [7.4, 7.6, 1.3], [3.34, 5.49, 4.89], [5.79, 2.3, 2.38], [9.18, 5.14, 1.19], [8.75, 8.09, 10.58], [10.21, 4.42, 3.85], [10.45, 5.47, 8.92], [1.8, 10.29, 7.24], [8.51, 9.78, 5.35], [9.29, 7.19, 3.28], [3.23, 0.29, 9.4], [3.22, 6.83, 11.36], [6.08, 0.42, 10.33], [6.96, 0.58, 4.04], [6.6, 3.81, 7.93], [11.49, 6.54, 5.08], [0.44, 6.92, 0.48], [3.91, 9.28, 4.05], [3.58, 9.15, 1.31], [3.06, 2.26, 3.2], [10.85, 11.38, 0.28], [5.76, 7.85, 10.46], [1.85, 3.3, 5.62], [4.34, 0.11, 5.53], [7.6, 5.05, 3.23], [7.22, 7.76, 7.96], [5.73, 5.25, 0.17], [9.8, 2.04, 11.24], [7.79, 0.6, 1.06], [4.21, 0.05, 2.43], [1.1, 5.6, 7.33], [10.87, 0.34, 8.68], [5.06, 5.79, 9.21], [4.96, 3.0, 5.18], [8.53, 1.11, 6.66], [1.28, 10.18, 10.45]]}}, "density": {"method": "The volume that VASP's r²SCAN+rVV10 gave after the learned potential's quench.", "known_error": "It was 4% from the measured density (root mean square) in 45 oxide glasses and dense films.", "g_per_cm3": 5.77}, "thermal_conductivity": {"method": "Calculated by the harmonic theory of Allen and Feldman, in r²SCAN+rVV10 without spin, by our plane-wave PAW DFT code. That relaxed the cell's atoms again at its volume, to 0.003 eV/Å, and found its force constants by perturbation theory, at 500 eV and Γ. They were interpolated to 4×4×4 wavevectors, with the long-ranged forces of the Born charges. A mode's diffusivity sums its couplings to the others by the heat flux, and we gave that sum's delta function a Gaussian's standard deviation of 1 meV, which is four spacings of the lower half of the modes. The modes have Bose–Einstein statistics, and the structure is frozen at every temperature. Anharmonicity, the long free paths of sound waves, any electrons' heat and a film's interfaces are left out.", "known_error": "It usually reads low, and it failed its check on films. For about 55 bulk oxide glasses at room temperature, it gave a median 0.8 of the measured value, and 0.65 to 1.1 for eight in ten. About a quarter of those were measured as diffusivities, which we multiplied by our own heat capacities. For 19 oxide and nitride films the median was 0.8 too, but that range was 0.5 to 1.6, and it predicted the changes between one laboratory's films no better than assuming none. In–Zn and In–Ga–Zn oxides read 0.45 to 0.75, and no oxide of Hf or Zr could be checked. Other temperatures are nearly unchecked, and the cold values can be much lower still, as Si₃N₄'s was at 100 K.", "at_300_k_w_per_m_k": 0.549, "along_x_y_and_z_at_300_k_w_per_m_k": [0.51, 0.556, 0.581], "by_temperature_w_per_m_k": {"100 K": 0.307, "150 K": 0.399, "200 K": 0.466, "250 K": 0.514, "300 K": 0.549, "400 K": 0.593, "500 K": 0.618, "600 K": 0.633}}, "dielectric_response": {"method": "Perturbation theory in r²SCAN+rVV10 by our DFT code, on a shifted 2×2×2 mesh, with the ions' part from the harmonic modes at Γ. One soft mode can dominate that part in a cell.", "known_error": "These weren't themselves checked against measurements. In 356 oxide cells both constants were a median 2% above those of a method in VASP, whose static constant erred by about 25% against measured oxides. That one was 1.6 to 1.8 times too high for five of nine films with much La or Zr, and only 0.4 to 0.6 of the four highest measured constants, those of Nb₂O₅, SrTa₂O₆, LaLuO₃ and a bismuth borate.", "electronic_dielectric_constant": 3.32, "static_dielectric_constant": 12.9, "mean_born_charges_e": {"Al": 2.59, "Ba": 2.7, "Hf": 4.35, "O": -2.15}}, "run_times": ["r²SCAN+rVV10 relaxation, perturbation theory with a field and Allen–Feldman sums in our DFT code (101 atoms): 728 s on 16 vCPUs (AMD EPYC)."]}